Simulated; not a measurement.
{"formula": "Sr2BiSnS5", "space_group": "Cmc2_1", "property": "Bader charges", "method": {"name": "r²SCAN+rVV10, with Bader's analysis of the density", "program": "our DFT code", "known_error": "In our tests on over 100 crystals, our DFT code's and VASP's mean charges of an element differed by 0.01 e in the median, and by about 0.3 e at most, in perchlorates, where our DFT code's match a calculation with all the electrons."}, "notes": ["Sites are numbered by element in the order of the structure's list, and are given only where an element's atoms differ by 0.05 e or more.", "A Bader charge is not an oxidation state: in a salt it's usually smaller, and in an alloy it also counts how the atoms share the space.", "Our own script averages the atoms' charges, and gives any maximum of the density on a bond between two like atoms of a non-metal or metalloid to those atoms.", "Electrons between the atoms, as in an electride, count as an atom's unless the density has a maximum there.", "The values leave out spin–orbit coupling."], "values": {"mean_charges_e": {"Sr": 1.57, "Bi": 1.26, "Sn": 1.28, "S": -1.14}, "charges_of_unlike_sites_e": {"S1": -0.99, "S2": -1.16, "S3": -1.11, "S4": -1.23, "S5": -1.2}, "mean_basin_volumes_Å3": {"Sr": 19.4, "Bi": 22.8, "Sn": 19.0, "S": 29.8}}, "structure": {"cell": {"a": 4.372, "b": 17.597, "c": 11.935}, "sites": [["Sr", "4a", 0, 0.1117, 0], ["Sr", "4a", 0, 0.1264, 0.3738], ["Bi", "4a", 0, 0.2184, 0.6599], ["Sn", "4a", 0, 0.4476, 0.229], ["S", "4a", 0, 0.0429, 0.6338], ["S", "4a", 0, 0.2833, 0.0105], ["S", "4a", 0, 0.3159, 0.3205], ["S", "4a", 0, 0.3648, 0.6825], ["S", "4a", 0, 0.4955, 0.9146]], "relaxed_in": "r²SCAN+rVV10", "starting_structure": "a calculated one from the Alexandria database"}, "ground_state": {"method": "r²SCAN+rVV10", "program": "our DFT code", "energy_above_hull_meV_per_atom": 75, "magnetic_order": "none"}, "run_times": {"this_property": ["Our DFT code, r²SCAN+rVV10 single point with Bader charges (18 atoms, 240 k-points): 41 s on 16 vCPUs (Intel Xeon)."]}}